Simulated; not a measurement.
{"formula": "LaCuAsP", "space_group": "I4/mmm", "property": "electric field gradients and quadrupole couplings", "method": {"name": "r²SCAN", "program": "dft", "known_error": "In our tests on 74 crystals, 83 quadrupole couplings of various elements lay typically 10% from the measured ones, and within 25% four times in five, though small ones can be far off."}, "notes": ["The gradients are for atoms at rest. Vzz is the tensor's principal value of largest size. A coupling is the size of eQVzz/h, for the isotope's tabulated quadrupole moment Q (Stone, IAEA, INDC(NDS)-0833, 2021)."], "caution": "Some of these results are doubtful; see the notes after them.", "values": {"sites": {"La": {"Vzz_1e21_V_per_m2": 0.87, "asymmetry": 0.0, "isotope": "139La", "quadrupole_coupling_size_MHz": 4.32, "highest_NQR_line_MHz": 0.926}, "Cu": {"Vzz_1e21_V_per_m2": 0.71, "asymmetry": 0.0, "Vzz_axis": "along c", "isotope": "63Cu", "quadrupole_coupling_size_MHz": 3.77, "highest_NQR_line_MHz": 1.88}, "As": {"Vzz_1e21_V_per_m2": -32.2, "asymmetry": 0.23, "isotope": "75As", "quadrupole_coupling_size_MHz": 242, "highest_NQR_line_MHz": 122}, "P": {"Vzz_1e21_V_per_m2": 0.23, "asymmetry": 0.0}}}, "structure": {"cell": {"a": 3.925, "c": 20.58}, "sites": [["La", "4e", 0, 0, 0.1216], ["Cu", "4d", 0, 0.5, 0.25], ["As", "4c", 0, 0.5, 0], ["P", "4e", 0, 0, 0.3173]], "relaxed_in": "r²SCAN", "starting_structure": "a calculated one, made by putting other elements into a structure from the Materials Project or the Crystallography Open Database and relaxing it with the learned potential PET-OMat"}, "ground_state": {"method": "r²SCAN", "program": "dft", "energy_above_hull_meV_per_atom": 0, "magnetic_order": "none"}, "notes_on_the_results": {"notes": ["By Löwdin's projections, Cu's d orbitals hold 9.71 electrons, and dxy + dx²−y² − (dxz + dyz)/2 − dz² is +0.03, with z along the axis of Vzz. These counts move charge from anions to cations, so they compare only between sites with like neighbours, and to about 0.03 electron. A positive imbalance makes Vzz more positive, but uneven p orbitals, which aren't counted, often outweigh it.", "At La, As and P, a coarser mesh of k-points may change the gradient by up to a quarter, or by 0.04 × 10²¹ V/m² where it is small."]}, "run_times": {"this_property": ["r²SCAN single point with electric field gradients (8 atoms, 2,700 k-points): 15 s on 16 vCPUs (AMD EPYC).", "r²SCAN single point with electric field gradients (8 atoms, 1,152 k-points): 27 s on 4 vCPUs (AMD EPYC).", "r²SCAN single point (8 atoms, 675 k-points): 27 s on 4 vCPUs (AMD EPYC).", "Together these used 7.6 vCPU-minutes."]}}